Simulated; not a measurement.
{"formula": "SrBeNpN3", "space_group": "P2_1/m", "property": "magnetic ground state among collinear orders", "method": {"name": "r²SCAN", "program": "dft", "known_error": "On compounds of Ce, Yb and the actinides in our tests, it told rightly whether a magnet has a net moment or is an antiferromagnet in 29 of 41, and gave moments to 30 of 43 that have no magnetic order."}, "notes": ["The moments are spins alone, and a site's is that within a sphere whose radius is about 0.4 of its atom's shortest bond.", "A label such as N1 counts that element's sites, in the structure's order.", "The values with spin–orbit coupling rest on a further run, with no atom moved and the spins started along c. All the others leave it out. A small change in an actinide's spin doesn't show that the coupling matters little.", "A partly filled 5f shell has several states in r²SCAN, and a calculation can end in one that is up to 0.1 eV per atom above the lowest, with another gap and another ranking of the magnetic orders.", "The moments on neptunium are the spins alone, without the orbital moment, which opposes the spin and is usually as large or larger. The real moments on neptunium, and their order, may be quite different, or they may vanish.", "This is the lowest state found from 14 collinear starts.", "r²SCAN puts the filled 5f levels of neptunium too high and the empty ones too low, so the real gap may be much wider than r²SCAN's.", "With spin–orbit coupling a gap in r²SCAN is usually too narrow, so it needn't be nearer the real one than the gap without."], "values": {"magnetic_order": "antiferromagnetic", "kind_of_order_is_decided_in_this_method": null, "net_moment_μB_per_formula_unit": 0.0, "site_moments_μB": {"Np": [1.84, -1.84], "N1": [0.06, -0.06], "N2": [0.04, -0.04], "N3": [0.05, -0.05]}, "with_spin_orbit": {"sizes_of_spin_moments_μB": {"Np": 1.66}}, "without_it_on_the_same_k_points": {"sizes_of_spin_moments_μB": {"Np": 1.84}}, "list_of_orders": null}, "structure": {"cell": {"a": 7.098, "b": 3.444, "c": 7.343, "beta": 104.66}, "sites": [["Sr", "2e", 0.2278, 0.25, 0.1873], ["Be", "2e", 0.6016, 0.25, 0.0649], ["Np", "2e", 0.1696, 0.25, 0.6753], ["N", "2e", 0.469, 0.25, 0.8407], ["N", "2e", 0.8434, 0.25, 0.1242], ["N", "2e", 0.8682, 0.25, 0.5592]], "relaxed_in": "r²SCAN", "starting_structure": "a calculated one from the Alexandria database"}, "ground_state": {"method": "r²SCAN", "program": "dft", "energy_above_hull_meV_per_atom": null}, "notes_on_the_results": {"notes": ["Spins are parallel out to 3.44 Å, and opposed in all of the Np–Np pairs at 3.50 Å. The spins form alternating (001) layers, 2.5 to 4.6 Å apart.", "The runs that ranked the magnetic orders may have filled the f orbitals differently, so their differences in energy aren't given. Another order may be as low or lower, so the one that is given isn't established.", "This order ends lower than in rougher runs, after a relaxation that strains the crystal by up to 1.4% and shifts atoms by up to 0.10 Å.", "A run with spin–orbit coupling can settle in several states, so it was started both afresh and from the saved density of a run without the coupling. The start from the density gives the values with the coupling, since it ended 50 meV per Np atom below the fresh start, which had a gap of 0.28 eV. These starts can't rule out a still lower state. Each run that read the density was on the DFT code, and its time includes a repeat of the run that saved it."]}}